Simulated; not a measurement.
{"formula": "La2PtO4", "space_group": "I4/mmm", "property": "orbital make-up of the electronic states", "method": {"name": "r²SCAN, with Löwdin's projections of the states", "program": "our DFT code", "known_error": "In our tests on 61 crystals, our DFT code and VASP agreed within 0.05 eV on a centre and 1 point on a share nine times in ten, but another choice of orbitals often changes a share by 10 to 60% of itself, and typically moves a centre by 0.1 eV, or by 0.3 for an early metal's d and 0.7 for a metal's p."}, "notes": ["Our DFT code projects the states on free atoms' orbitals, made orthogonal by Löwdin's method, and our own script averages over energy, so counts and shares are approximate.", "A shell's centre is the mean energy of the middle 80% of its filled states, over all its element's atoms, and its marks are the means around their 10% and 90% points. Its count includes its share of the bonds, so a formally empty shell has one too.", "What a shell has below the lowest energy that is counted, as in the 2s bands of N, O and F, is left out, so its count can be short.", "Energies are from the Fermi level, and states are counted down to −12 eV. A shell may have gaps between its marks, so its centre is a mean and needn't be a level. Weight in a distant band can pull a mark far out, and the centre too.", "Densities of states are of both spins, and are converged to about 5%, except beside narrow peaks and in dips. Those at the Fermi level are averaged over about 0.1 eV, so beside a steep edge they take in its tail.", "The rest of the states lies in shells that aren't named, such as most elements' outer s, or in no orbital, as between the atoms. Most metals' empty p shells aren't projected on, so their neighbours' counts and shares take in part of that weight.", "The d shell of La is wide enough to take in part of the neighbours' states, so its weight in the filled states and at the Fermi level can be too high.", "The f shell of La is empty in the free atom, so its count is mixed in from other states, and its weight in the filled states and at the Fermi level depends much on the projection.", "These states are calculated without spin–orbit coupling, which would split Pt 5d."], "caution": "The crystal's structure or ground state is in some doubt; see the notes after the results.", "values": {"filled_shells": {"La 5d": {"electrons_per_atom": 1.2, "centre_eV": -3.09, "lower_mark_eV": -5.0, "upper_mark_eV": -1.8}, "La 4f": {"electrons_per_atom": 0.2, "centre_eV": -2.15, "lower_mark_eV": -3.5, "upper_mark_eV": -1.2}, "Pt 5d": {"electrons_per_atom": 8.3, "centre_eV": -2.89, "lower_mark_eV": -6.2, "upper_mark_eV": -0.4}, "O 2p": {"electrons_per_atom": 4.8, "centre_eV": -3.04, "lower_mark_eV": -6.0, "upper_mark_eV": -1.2}}, "states_at_the_fermi_level_per_eV_per_atom": 0.21, "mean_states_per_eV_per_atom_in_ranges_from_the_fermi_level": {"−1.5 to 0 eV": 0.48, "−0.3 to 0 eV": 0.57, "0 to 0.3 eV": 0.066, "0 to 1.5 eV": 0.079}, "shares_at_the_fermi_level_percent": {"Pt 5d": 55, "O 2p": 39, "La 5d": 3, "La 4f": 1, "the rest": 3}, "states_at_the_fermi_level_per_eV_per_atom_of_its_element": {"La 5d": 0.02, "La 4f": 0.005, "Pt 5d": 0.82, "O 2p": 0.14}}, "structure": {"cell": {"a": 4.062, "c": 12.706}, "sites": [["La", "4e", 0, 0, 0.348], ["Pt", "2a", 0, 0, 0], ["O", "4c", 0, 0.5, 0], ["O", "4d", 0, 0.5, 0.25]], "relaxed_in": "r²SCAN", "starting_structure": "a calculated one from the Open Quantum Materials Database"}, "ground_state": {"method": "r²SCAN", "program": "our DFT code", "energy_above_hull_meV_per_atom": 78, "magnetic_order": "none"}, "notes_on_the_results": {"notes": ["Within 1.5 eV of the Fermi level the density of states, per eV and atom and averaged over about 0.1 eV, is highest (1.13) at the lower end of that range. Within 1.5 eV of the Fermi level it is lowest (0.036) at +0.30 eV.", "The remaining notes are on the crystal's structure and ground state.", "Another structure of this formula, one from Alexandria in space group Cmce, lies 43 meV per atom below the crystal.", "Spin–orbit coupling takes the ground state's density of states at the Fermi level from 0.21 to 0.09 per eV per atom."]}, "run_times": {"this_property": ["Our DFT code, r²SCAN single point with density of states (7 atoms, 9×9×9 k-mesh, 17×17×17 k-mesh for the density of states): 8 s on 16 vCPUs (AMD EPYC)."]}}